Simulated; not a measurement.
{"formula": "Ag2AsS2", "space_group": "C2/m", "property": "relaxed structure and formation energy", "method": {"name": "r²SCAN", "program": "dft", "known_error": "On compounds other than oxides and halides in our tests, it missed measured formation enthalpies by 0.06 eV per atom and volumes by 1.6% on average. Its competing phases and elements may have used any of our builds. Put on one zero, their energies agreed within 0.13 meV per atom in nine of ten, but about one magnetic run in fifty ended in another state."}, "notes": ["A learned potential took the relaxation's first steps, and DFT finished it. No distortion of lower symmetry was looked for, except any that an order of spins or orbitals brings, so the crystal may be unstable against one.", "The hull is built from a list of measured and predicted phases of these elements, in the same method. Most of those were relaxed by a learned potential and then loosely by DFT, which in a few left the potential's cell as it was.", "In our tests the cohesive energies of 22 transition metals missed by 0.4 eV per atom on average, and a compound carries its elements' errors in proportion.", "The states at the Fermi level are averaged over about 0.1 eV.", "A label such as Ag1 counts that element's sites, in the structure's order.", "The formation energy is relative to fcc Ag, black As (not its usual form) and orthorhombic S₈."], "structure": {"cell": {"a": 13.83, "b": 3.966, "c": 8.89, "beta": 110.08}, "sites": [["Ag", "4i", 0.0826, 0, 0.3962], ["Ag", "4i", 0.3297, 0, 0.975], ["As", "4i", 0.3471, 0, 0.3969], ["S", "4i", 0.193, 0, 0.2056], ["S", "4i", 0.453, 0, 0.2559]], "relaxed_in": "r²SCAN", "before_relaxation": {"source": "a calculated one from the Alexandria database", "space_group": "C2/m", "cell": {"a": 14.062, "b": 4, "c": 9.001, "beta": 111.28}, "sites": [["Ag", "4i", 0.0825, 0, 0.3899], ["Ag", "4i", 0.3311, 0, 0.9748], ["As", "4i", 0.3477, 0, 0.3996], ["S", "4i", 0.1921, 0, 0.205], ["S", "4i", 0.4518, 0, 0.2587]]}}, "values": {"formation_energy_eV_per_atom": -0.104, "energy_above_hull_meV_per_atom": 61, "cohesive_energy_eV_per_atom": 3.01, "band_gap_eV": 0.0, "states_at_fermi_level_per_eV_per_atom": 0.13, "unenhanced_sommerfeld_coefficient_mJ_per_K2_per_mol_of_atoms": 0.31, "density_g_per_cm3": 5.15, "volume_Å3_per_atom": 22.9, "magnetic_order": "none", "dimensions_of_bonding": 3, "is_polar": false, "nearest_neighbours_Å": {"As–S": 2.22, "Ag–S": 2.49}, "neighbours": {"Ag1": "3 S (1 at 2.64 and 2 at 2.68 Å), 2 As at 2.65 Å and 1 Ag at 3.40 Å [AgS₃As₂ square pyramid]", "Ag2": "3 S (1 at 2.49 and 2 at 2.50 Å) and 2 Ag at 3.11 Å [AgS₃, with angles of 105 and 122°; 1 more S at 3.23 Å]", "As": "2 S at 2.22 and 2.23 Å (102° apart) and 2 Ag at 2.65 Å", "S1": "1 As at 2.22 Å and 3 Ag (2 at 2.50 and 1 at 2.64 Å)", "S2": "1 As at 2.23 Å and 3 Ag (1 at 2.49 and 2 at 2.68 Å)"}, "lowest_mixture_of_other_formulas": [{"formula": "Ag3AsS3", "space_group": "C2/c", "share_of_atoms": 0.933, "formation_energy_eV_per_atom": -0.17, "structure_is_from": "the Materials Project"}, {"formula": "As", "share_of_atoms": 0.067}], "energy_above_that_mixture_meV_per_atom": 55}, "measured": ["Measured on Ag2AsS2 (dervillite, P2/c): density 5.62 g/cm³ (X-ray).", "Measured on Ag2AsS2 (Pc): volume 21.05 Å³/atom (diffraction)."], "notes_on_the_results": {"notes": ["Through its 3 S, each Ag shares corners with 6 Ag (Ag–S–Ag 96 to 126°). That count leaves out As.", "The crystal lies 61 meV per atom above another structure of this formula, one from the Materials Project in space group Pc. That structure has a formation energy of −0.164 eV per atom and 21.5 Å³ per atom, and is listed with 40 atoms in its primitive cell. On its own mesh of k-points, that structure's gap is 0.8 eV in r²SCAN (a full calculation, which looks between those k-points, may find it up to 1 eV narrower, or closed). The Materials Project or the COD lists a sample in that space group.", "No lower state came from starting with parallel spins."]}, "run_times": {"relaxation_and_ground_state": ["The learned potential PET-MAD, first guess at the structure, which DFT may not use (10 atoms): 14 s on 4 vCPUs (AMD EPYC).", "r²SCAN single point, 2 runs (10 atoms): 12 s (48 k-points, spin-polarised) and 12 s (144 k-points, light settings) on 4 vCPUs (AMD EPYC).", "r²SCAN single point, 3 runs (10 atoms): from 9 s (144 k-points, spin-polarised, light settings) to 12 s (441 k-points) on 16 vCPUs (AMD EPYC), summing to 30 s.", "r²SCAN relaxation (10 atoms, 200 k-points, 6 steps): 14 s on 16 vCPUs (AMD EPYC).", "r²SCAN single point with band energies (10 atoms, 225 k-points, bands at 282 k-points): 14 s on 16 vCPUs (AMD EPYC).", "Together these used 18 vCPU-minutes."]}}